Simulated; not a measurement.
{"formula": "NaPb2CeTe4", "space_group": "P2/m", "property": "electric field gradients and quadrupole couplings", "method": {"name": "r²SCAN+rVV10", "program": "dft", "known_error": "In our tests on 74 crystals, none a known magnet or with a U, 83 quadrupole couplings lay typically 10% from the measured ones, but small ones can be far off, and in four salts with nearly degenerate d orbitals Fe's Mössbauer splittings were mostly 1.6 to 3 times too large."}, "notes": ["The gradients are for atoms at rest. Vzz is the tensor's principal value of largest size. A coupling is the size of eQVzz/h, for the isotope's tabulated quadrupole moment Q (Stone, IAEA, INDC(NDS)-0833, 2021). A site's number counts its element's sites in the structure's order.", "Spin–orbit coupling is left out, which can move the gradients at and beside Pb, Ce and Te. In our tests it moved some heavy elements' by next to nothing, and Bi's in Bi₂Se₃ by over half.", "We haven't compared a gradient at Pb1 and Pb2 with measurement, so the known error doesn't cover it.", "The gradients are those of the magnetic state, whose order, uneven filling of the orbitals or slight distortion can give a site a gradient or an asymmetry that the structure's symmetry forbids. Where it makes a site's atoms differ, the largest is given. An NQR line leaves out the hyperfine field of that order, which would split it.", "The remaining notes are on the crystal's structure and ground state.", "r²SCAN leaves the 4f electron of trivalent Ce at the Fermi level, which can make an insulator a metal. A partly filled 4f shell has several states in r²SCAN, and a calculation can end in one that is up to 0.1 eV per atom above the lowest.", "The ground state's two gaps alone don't show whether spin–orbit coupling has inverted the bands.", "With spin–orbit coupling a gap in r²SCAN+rVV10 is usually too narrow, unless the bands are inverted, so it needn't be nearer the real one than the gap without.", "r²SCAN+rVV10 can choose the wrong magnetic order, or give one to a crystal that really has none."], "caution": "The crystal's structure or ground state is in some doubt; see the notes after the results.", "structure": {"cell": {"a": 7.834, "b": 4.576, "c": 7.972, "beta": 108.85}, "sites": [["Na", "1a", 0, 0, 0], ["Pb", "1f", 0, 0.5, 0.5], ["Pb", "1g", 0.5, 0, 0.5], ["Ce", "1e", 0.5, 0.5, 0], ["Te", "2m", 0.2527, 0, 0.7559], ["Te", "2n", 0.2529, 0.5, 0.2456]], "relaxed_in": "r²SCAN+rVV10", "starting_structure": "a calculated one from the Alexandria database"}, "values": {"sites": {"Na": {"Vzz_1e21_V_per_m2": 0.08, "asymmetry": 0.27, "Vzz_axis": "towards a neighbouring Te", "isotope": "23Na", "quadrupole_coupling_size_MHz": 0.201, "highest_NQR_line_MHz": 0.102}, "Pb1": {"Vzz_1e21_V_per_m2": -10.1, "asymmetry": 0.26}, "Pb2": {"Vzz_1e21_V_per_m2": 7.11, "asymmetry": 0.08}, "Ce": {"Vzz_1e21_V_per_m2": null}, "Te1": {"Vzz_1e21_V_per_m2": -5.11, "asymmetry": 0.6}, "Te2": {"Vzz_1e21_V_per_m2": 3.22, "asymmetry": 0.05}}}, "ground_state": {"method": "r²SCAN+rVV10", "program": "dft", "energy_above_hull_meV_per_atom": 33, "magnetic_order": "ferromagnetic", "kind_of_order_is_decided_in_this_method": false}, "notes_on_the_results": {"notes": ["In 10²¹ V/m², Vzz comes out as −4.3 (asymmetry 0.11) at Ce. That isn't given as a value, since the f shell may be partly filled, and this calculation can't be relied on for which of its orbitals are filled.", "The remaining notes are on the crystal's structure and ground state.", "The magnetic order is undecided, since the lowest states are too close to rank with confidence.", "The magnetic order is in doubt, since the runs that ranked the orders may have filled the orbitals differently.", "Beside the open 4f shell of trivalent Ce, the gap in r²SCAN+rVV10 usually opens at the 4f levels, and one of this size was typically a third of HSE06's in our tests."]}, "run_times": {"this_property": ["r²SCAN+rVV10 single point with electric field gradients, 2 runs (8 atoms, 128 k-points, spin-polarised): 60 s to 1.7 min each on 16 vCPUs (Intel Xeon)."]}}